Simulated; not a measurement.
{"formula": "Na2YWO4(PO4)", "space_group": "Ibca", "property": "refractive index and optical absorption", "method": {"name": "r²SCAN by independent particles, moved to HSE06's gap, without excitons, local fields, phonons or spin–orbit coupling", "program": "dft", "known_error": "In our tests on 54 crystals with direct gaps over 1.2 eV, it missed the refractive index measured below the gap by 3% on average, while Abbe numbers were about a quarter too high, and absorption near the edge was often only half the measured."}, "notes": ["If p, d or f levels of W form a band edge, spin–orbit coupling mixes them, which can brighten a weak or forbidden transition, though not one that parity forbids, and can shrink the spread between polarisations.", "The onsets share the error of HSE06's gap. In our tests on 35 oxides of early transition metals to which it gave over 4 eV, HSE06's gap was always wider than the measured one, mostly an edge of absorption, by 1.0 eV on average.", "Coordinates of k are in the reciprocal axes of the conventional cell.", "The remaining notes are on the crystal's structure and ground state.", "In a wide-gap oxide of Ti, V, Nb, Ta, Mo or W, the gap in r²SCAN is typically 0 to 15% below the measured edge of absorption, by our tests."], "values": {"refractive_index_at_long_wavelengths": 1.7, "electronic_permittivity": 2.89, "refractive_index_at_589_nm": 1.72, "refractive_index_at_589_nm_by_polarisation": {"along a": 1.71, "along b": 1.75, "along c": 1.71}, "birefringence_at_long_wavelengths": 0.041, "birefringence_at_589_nm": 0.043, "abbe_number": 47, "onset_of_direct_absorption_at_1_per_μm_eV": 6.51, "onset_above_band_gap_eV": 0.05, "onset_of_direct_absorption_at_10_per_μm_eV": 6.75, "direct_absorption_at_589_nm_per_μm": 0, "efficiency_of_an_ideal_solar_cell_0.5_μm_thick_by_direct_absorption_percent": 0.0}, "structure": {"cell": {"a": 6.891, "b": 12.118, "c": 17.95}, "sites": [["Na", "16f", 0.0068, 0.0506, 0.1545], ["Y", "8d", 0.25, 0.3215, 0], ["W", "8e", 0, 0.25, 0.3213], ["P", "8d", 0.25, 0.0686, 0], ["O", "16f", 0.0399, 0.1298, 0.7675], ["O", "16f", 0.075, 0.1476, 0.0071], ["O", "16f", 0.2095, 0.2266, 0.3782], ["O", "16f", 0.2392, 0.0069, 0.5685]], "relaxed_in": "r²SCAN", "starting_structure": "a calculated one from the Materials Project"}, "ground_state": {"method": "r²SCAN", "program": "dft", "energy_above_hull_meV_per_atom": 24, "magnetic_order": "none"}, "notes_on_the_results": {"notes": ["Every transition is moved up by 1.09 eV, which makes the least direct gap 6.48 eV, as in HSE06. That is also its band gap, to within 0.02 eV.", "The transition across r²SCAN's least direct gap, at the zone-boundary point k = (0, 0, 1), is weak: its Kane energy 2|p|²/m is 0.19 eV, as a mean over polarisations (0.58 along a, 0.00 along b and 0.00 along c). That is summed over the 2 transitions within about 0.03 eV of the lowest. The first transition at that point whose mean Kane energy is 1 eV or more lies 0.38 eV higher.", "Some polarisation reaches 1 per μm at 6.48 eV, and at 6.59 eV all of them do, a spread of 0.11 eV. By axis, it is first reached at 6.48 eV along a, 6.59 eV along b and 6.52 eV along c.", "Up to 13 eV, the mean ε₂, smoothed by 0.1 eV, has peaks of 3.9 at 7.2 eV and 4.4 at 10.6 eV."]}, "run_times": {"this_property": ["HSE06 single point with band energies (52 atoms, 16 k-points, bands at 4 k-points): 52 s on 32 vCPUs (AMD EPYC).", "r²SCAN single point with independent-particle optics (52 atoms, 24 k-points, 12-point k-mesh for the optics, 390 bands, k·p interpolation between the k-points): 95 s on 16 vCPUs (AMD EPYC).", "r²SCAN single point with independent-particle optics (52 atoms, 24 k-points, 1 k-point for the optics, 139 empty bands): 36 s on 16 vCPUs (AMD EPYC).", "Together these used 63 vCPU-minutes."]}}